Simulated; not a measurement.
{"formula": "SrCa5Cd4", "space_group": "P4/mmm", "property": "optical response and colour of a metal", "method": {"name": "r²SCAN", "program": "dft", "known_error": "In our tests on 21 metals, its reflectance near 633 nm missed the measured one by 4 percentage points in the median, but by 19 to 28 in copper, TiN and AuAl₂, and in an earlier test by 38 in VN."}, "notes": ["The spectrum is that of independent particles, without local fields or spin–orbit coupling. The free electrons' damping isn't calculated, but taken as 0.1 eV. The transitions between bands are smeared by 0.1 eV, and their lifetimes, which would smooth peaks and dips, are left out.", "A reflectance is a flat surface's at normal incidence, and the colour is that of its mirror reflection in daylight. They and ε are means over polarisations. The film is free-standing and has that mean ε, and the sunlight is AM1.5G. The sphere is far smaller than the wavelength, and a value for a range is a mean over photon energy.", "The lowest plasmon is taken as the first energy at which ε₁ rises through zero with an ε₂ under 2, or under 5 if that zero is sharp. The strongest peak of energy loss can lie far higher. Over 8 eV ε₁ often grazes zero, so the plasmon can be many eV wide, and another zero could have counted. Its energy hasn't been tested against measurement."], "structure": {"cell": {"a": 3.862, "c": 21.396}, "sites": [["Sr", "1a", 0, 0, 0], ["Ca", "1d", 0.5, 0.5, 0.5], ["Ca", "2h", 0.5, 0.5, 0.1489], ["Ca", "2h", 0.5, 0.5, 0.3239], ["Cd", "2g", 0, 0, 0.2345], ["Cd", "2g", 0, 0, 0.4123]], "relaxed_in": "r²SCAN", "starting_structure": "a calculated one from the Alexandria database"}, "values": {"unscreened_plasma_energy_of_free_electrons_eV": 4.66, "least_unscreened_plasma_energy_over_polarisations_eV": 3.98, "polarisation_of_plasmon_and_onset": "across c", "lowest_plasmon_eV": 8.57, "interband_onset_eV": null, "reflectance_percent": {"450 nm": 51, "550 nm": 54, "633 nm": 62, "650 nm": 64}, "permittivity_at_633_nm": {"ε1": -5.9, "ε2": 6.4}, "interband_ε2": {"0.5 eV": 52, "0.75 eV": 17, "1 eV": 8.9, "1.25 eV": 7.5, "1.5 eV": 8.6, "2 eV": 6.2, "3 eV": 4.8, "5 eV": 2.3}, "plasmonic_quality_−ε1/ε2_at_633_nm": 0.92, "colour_CIELAB": {"L*": 79, "a*": 3, "b*": 4, "C*": 5}, "sunlight_absorbed_by_an_opaque_piece_percent": 31, "daylight_through_a_10_nm_film_percent": 50, "width_of_hyperbolic_range_eV": 0.0, "absorption_of_a_small_sphere_in_water_um2_per_um3": {"400 to 700 nm": 43, "700 to 1350 nm": 6.9}, "mean_interband_ε2_from_800_to_2500_nm": 15}, "ground_state": {"method": "r²SCAN", "program": "dft", "energy_above_hull_meV_per_atom": 14, "magnetic_order": "none"}, "notes_on_the_results": {"notes": ["The free electrons' plasma energy is 4.66 eV (5.0 across c and 4.0 along c). The plasmon is given for light polarised across c, where the crystal conducts best. With the transitions between bands, the lowest plasmon lies at 8.57 eV, where that polarisation's ε₁ rises through zero and ε₂, with the free electrons' part, is 0.51.", "Up to 8 eV, the mean ε₂ of the transitions between bands has a local peak of 2.8 at 5.6 eV. For light polarised across c, the ε₂ of the transitions between bands is already over 1 at 0.3 eV, the lowest energy that is looked at, so no onset is given. A clear window, in which it stays under 1 just above the plasmon, is looked for only where the plasmon lies under 5 eV.", "At 633 nm, depending on the polarisation, it reflects 58% across c and 68% along c, a contrast of 10 points.", "Between 0.5 and 5 eV, a small sphere of it in water absorbs with its most prominent peak at 4.84 eV, where its cross-section for each volume is 137 μm² per μm³ and ε is −1.8 + 2.5i. The sphere's plasmon needs ε₁ near −3.5 and a small ε₂."]}, "run_times": {"this_property": ["r²SCAN single point with independent-particle optics (10 atoms, 196 k-points, 190 bands, k·p interpolation between the k-points): 4.0 min on 4 vCPUs (Intel Xeon)."]}}